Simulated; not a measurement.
{"formula": "ICl", "space_group": "P2_1/c", "property": "relaxed structure and ground state", "method": {"name": "vdW-DF2", "program": "VASP 6.6.1", "in_general": "The crystal is relaxed with density functional theory in VASP, a plane-wave PAW code, using vdW-DF2, a nonlocal van der Waals functional, with spin. DFT starts from a learned potential's guess (PET-MAD or PET-OMat) where that lies near the starting structure, and from the starting structure too where the guess goes far. A few collinear magnetic orders are tried wherever a moment survives, and the relaxation keeps the starting symmetry unless such an order lowers it. All this is at 0 K, for perfectly ordered crystals, without zero-point energy, spin–orbit coupling or a Hubbard U. VASP gives the energies, forces and stresses, and our own optimiser moves the atoms and the cell, with the stress corrected for the finite cutoff."}, "structure": {"cell": {"a": 12.117, "b": 4.565, "c": 12.299, "beta": 117.12}, "sites": [["I", "4e", 0.1879, 0.1271, 0.106], ["I", "4e", 0.2969, 0.6252, 0.8622], ["Cl", "4e", 0.0915, 0.1458, 0.3823], ["Cl", "4e", 0.4768, 0.6469, 0.3495]], "relaxed_in": "vdW-DF2", "starting_structure": "a measured one from the Crystallography Open Database", "before_relaxation": {"space_group": "P2_1/c", "cell": {"a": 12.357, "b": 4.38, "c": 11.9, "beta": 117.45}, "sites": [["I", "4e", 0.179, 0.134, 0.091], ["I", "4e", 0.297, 0.632, 0.861], ["Cl", "4e", 0.084, 0.152, 0.378], ["Cl", "4e", 0.462, 0.642, 0.342]]}}, "values": {"volume_Å3_per_atom": 37.84, "density_g_per_cm3": 3.56, "formation_energy_eV_per_atom": -0.251, "band_gap_eV": 1.3, "least_direct_gap_eV": 1.39, "magnetic_order": "none"}, "measured": ["Measured at an unlisted temperature: a = 12.357 Å, b = 4.380 Å, c = 11.900 Å and β = 117.45° (Wyckoff, Crystal Structures, volume 1, 1963; COD 9008992). The relaxed volume is 5.9% larger. In the measured cell, the relaxed fractional coordinates put every atom within 0.17 Å of its measured place. One I atom's nearest Cl in the measured crystal lies at 2.44 Å, and in the relaxed one those two lie 2.66 Å apart. Either the calculation or the measurement may be at fault, since published coordinates are often much less sure than the cell."], "notes_on_the_results": {"notes": ["Relaxed ICl: space group P2_1/c, 16 atoms in the primitive cell, 37.84 Å³ per atom, 3.56 g/cm³", "Neighbours: I1 has 1 Cl at 2.66 Å and 1 I at 3.03 Å (Cl–I–I 179°). I2 has 2 Cl at 2.48 and 2.89 Å and 1 I at 3.03 Å. Cl1 has 2 I at 2.66 and 2.89 Å (105° apart). Cl2 has 1 I at 2.48 Å.", "The strongest bonds, judged by their lengths, form chains, and the shortest contact between those is Cl–Cl at 3.57 Å.", "DFT ends in this structure both from the starting structure and from a learned potential's guess.", "Formation energy: −0.251 eV per atom, from solid I₂ (space group Cmce) and Cl₂ molecules.", "Magnetism: no moments survive from a start with parallel spins.", "Band gap (vdW-DF2): 1.30 eV, indirect, from a point near k = (0.02, 0, −0.31) to a point near k = (0.49, 0, −0.37). At their nearest, the two edges' k-points lie 0.26 Å⁻¹ apart. The least direct gap is 1.39 eV, at a point near k = (0.33, 0.03, −0.58). Here k is in the reciprocal axes of the conventional cell."]}, "run_times": {"this_calculation": ["VASP, vdW-DF2 single point, 2 runs (16 atoms, spin-polarised, light settings): 55 s (12 k-points) and 62 s (15 k-points) on 32 vCPUs (AMD EPYC).", "The learned potential PET-OMat, finite-difference Hessian to precondition DFT's relaxation, 4 runs (16 atoms): 10 to 12 s each on 4 vCPUs (AMD EPYC), summing to 45 s.", "VASP, vdW-DF2 relaxation, 4 runs (16 atoms): from 2.1 min (12 k-points, 3 steps) to 6.5 min (12 k-points, 9 steps) on 32 vCPUs (AMD EPYC), summing to 16 min.", "VASP, vdW-DF2 single point with band energies (16 atoms, 16 k-points, bands at 134 k-points): 4.3 min on 32 vCPUs (AMD EPYC).", "Together these used 12 vCPU-hours."]}}